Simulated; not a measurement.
{"formula": "LaMnS3", "space_group": "Pnma", "property": "altermagnetism and spin splitting", "method": {"name": "r²SCAN", "program": "dft", "known_error": "Its classing of a given order agreed with a second analysis for all 137 antiferromagnets in our tests, so it is as sure as the calculated order and structure."}, "notes": ["In the calculated order, spins are opposed in all of the Mn–Mn pairs at 3.40 Å and in none at 3.93 Å. The real crystal's pattern can be another.", "The remaining notes are on the crystal's structure and ground state.", "r²SCAN can give a metal moments that are too large, or that the real one lacks, and can choose the wrong order."], "caution": "The crystal's structure or ground state is in some doubt; see the notes after the results.", "values": {"is_altermagnet": false, "largest_spin_moment_within_a_sphere_μB": 3.63, "best_other_order_less_best_altermagnet_meV_per_magnetic_atom": -45}, "structure": {"cell": {"a": 7.936, "b": 3.928, "c": 13.03}, "sites": [["La", "4c", 0.0804, 0.25, 0.1676], ["Mn", "4c", 0.3482, 0.25, 0.947], ["S", "4c", 0.2074, 0.25, 0.7897], ["S", "4c", 0.3387, 0.25, 0.5089], ["S", "4c", 0.4736, 0.25, 0.1077]], "relaxed_in": "r²SCAN", "starting_structure": "a calculated one from the Open Quantum Materials Database"}, "ground_state": {"method": "r²SCAN", "program": "dft", "energy_above_hull_meV_per_atom": 40, "magnetic_order": "antiferromagnetic"}, "notes_on_the_results": {"notes": ["It isn't an altermagnet, since an inversion takes one spin's atoms to the other's, which makes the two spins' bands the same at every k-point. Of the orders that were searched, the best altermagnet lies 45 meV per Mn higher. That compares the best order of each sort on the structure and k-points of the search's rougher runs, and so leaves out what each gains by relaxing.", "The remaining notes are on the crystal's structure and ground state.", "Against the structure on which the magnetic orders were first compared, the lowest one's relaxation shifts atoms by up to 0.05 Å.", "The ground state's bands, in r²SCAN, touch or overlap only slightly, and that functional can close a real gap."]}}